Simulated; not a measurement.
{"material": "Ti(0001) on SnO(001) (litharge structure)", "family": "metal films on ceramics with which they would react", "design": {"metal": "Ti(0001)", "substrate": "SnO(001)"}, "interface": "Ti(0001) on SnO(001) (litharge structure)", "metal_structure": "hcp", "model": "A clean film on a clean face, at 0 K. It is strained to a common cell with at least six of its atoms to a layer, and never to a smaller one or a multiple of that, even where the two lattices match, so it usually meets the face at many different sites. The work of adhesion is the work to part them, or twice the metal's surface energy if that is less. The contact angle follows from it by the Young–Dupré equation.", "method": "r²SCAN+rVV10 with PAW at 450 eV, in the DFT code. The learned potential PET-MAD searched for the face's reconstruction and the film's placing, and DFT relaxed the lowest that it found, with the ceramic's lower half held and the film's outer layers rigid. There is no dipole correction. Each material's crystal and surface energy, and an insulator's band edges, were calculated once beforehand, and aren't among this design's timed runs.", "check_against_measurements": {"summary": "This method failed its check. On 45 pairs that would react, changes in the work of adhesion were 1.3 J/m² from those of liquid drops, mostly read at second hand, where 0.45 was allowed and predicting none gives 0.94. Under half of the large changes had the right sign. The drops' works were divided by 0.78, for temperature. A real drop lies on the products of its reaction, while this film lies on the unreacted crystal. The angle was not scored, and the height and any barrier are unchecked.", "properties": {}}, "warnings": ["A barrier below about 1 eV may be no barrier at all, since r²SCAN's Fermi level stops near its own conduction edge, which lies up to 0.8 eV below HSE06's."], "caution": "Some of these results are doubtful; see the notes after them.", "work_of_adhesion_J_per_m2": 1.75, "work_to_part_J_per_m2": 1.75, "work_to_part_before_sides_relax_J_per_m2": 1.91, "work_to_part_by_PET_MAD_J_per_m2": 1.23, "given_back_as_sides_relax_J_per_m2": {"film": 0.06, "ceramic": 0.1}, "contact_angle_degrees": 106, "metal_surface_energy_J_per_m2": 2.4, "ceramic_surface_energy_mean_of_both_faces_J_per_m2": 0.26, "first_layer_above_highest_ceramic_atom_angstrom": 2.25, "first_layer_to_nearest_ceramic_atom": {"Ti–Sn": {"least_angstrom": 2.6, "mean_angstrom": 2.92, "film_atoms": 15, "film_atoms_near_the_least": 10, "near_means_within_angstrom": 0.35}, "Ti–O": {"least_angstrom": 3.67, "mean_angstrom": 3.78, "film_atoms": 15, "film_atoms_near_the_least": 14, "near_means_within_angstrom": 0.35}}, "in_the_top_angstrom_of_a_cell_of_the_bare_face": "1 Sn", "area_angstrom2": 115.1, "film_principal_strains": [0.0363, -0.0028], "angle_as_laid_between_film_shortest_in_plane_bond_and_face_shortest_repeat_degrees": 0.0, "k_mesh": [3, 3, 1], "electron_barrier_with_HSE06_edges_eV": -0.09, "ceramic_HSE06_gap_on_its_mesh_eV": 0.25, "barrier_range_over_the_middle_atoms_eV": 0.17, "barrier_definition": "The bulk's HSE06 conduction edge, lined up on the electrostatic potential at the slab's middle atoms, less the slab's r²SCAN+rVV10 Fermi level. The range is the span of those atoms' line-ups. That span is between single sites of a thin, relaxed slab, and isn't the mean's error. In 173 test designs the innermost atoms alone moved the mean by at most about 0.25 eV.", "bulk_HSE06_and_r2SCAN_edges_seconds_on_16_CPUs": 43, "crystals": ["SnO is indexed in P4/nmm, with a = 3.793 Å, c = 4.761 Å, as DFT relaxed it. It started from the Crystallography Open Database's entry 1100021, which PET-MAD relaxed first."], "structure_relaxed_by_PET_MAD": {"cell_angstrom": [[7.586, 7.586, 0.0], [-7.586, 7.586, 0.0], [0.0, 0.0, 27.892]], "elements": ["Sn", "Sn", "Sn", "Sn", "Sn", "Sn", "Sn", "Sn", "O", "O", "O", "O", "O", "O", "O", "O", "O", "O", "O", "O", "O", "O", "O", "O", "Sn", "Sn", "Sn", "Sn", "Sn", "Sn", "Sn", "Sn", "Sn", "Sn", "Sn", "Sn", "Sn", "Sn", "Sn", "Sn", "O", "O", "O", "O", "O", "O", "O", "O", "O", "O", "O", "O", "O", "O", "O", "O", "Sn", "Sn", "Sn", "Sn", "Sn", "Sn", "Sn", "Sn", "Ti", "Ti", "Ti", "Ti", "Ti", "Ti", "Ti", "Ti", "Ti", "Ti", "Ti", "Ti", "Ti", "Ti", "Ti", "Ti", "Ti", "Ti", "Ti", "Ti", "Ti", "Ti", "Ti", "Ti", "Ti", "Ti", "Ti", "Ti", "Ti", "Ti", "Ti", "Ti", "Ti", "Ti", "Ti", "Ti", "Ti", "Ti", "Ti", "Ti", "Ti", "Ti", "Ti", "Ti", "Ti", "Ti", "Ti", "Ti", "Ti", "Ti", "Ti", "Ti", "Ti", "Ti", "Ti", "Ti", "Ti", "Ti", "Ti", "Ti"], "positions_angstrom": [[-3.793, 5.689, 5.5], [-3.793, 9.482, 5.5], [-0.0, 1.896, 5.5], [-0.0, 5.689, 5.5], [-0.0, 9.482, 5.5], [-0.0, 13.274, 5.5], [3.793, 5.689, 5.5], [3.793, 9.482, 5.5], [3.793, 11.378, 6.658], [-3.793, 7.585, 6.658], [-0.0, 15.171, 6.658], [-0.0, 3.792, 6.658], [-0.0, 7.585, 6.658], [-0.0, 11.378, 6.658], [-3.793, 11.378, 6.658], [3.793, 7.585, 6.658], [-1.896, 5.689, 6.658], [-1.896, 9.482, 6.658], [-5.689, 9.482, 6.658], [1.896, 5.689, 6.658], [1.896, 9.482, 6.658], [1.896, 13.275, 6.658], [-1.896, 13.275, 6.658], [5.689, 9.482, 6.658], [-1.896, 3.793, 7.811], [-1.896, 7.586, 7.811], [-5.689, 7.586, 7.811], [1.896, 3.793, 7.811], [1.896, 7.586, 7.811], [1.896, 11.378, 7.811], [-1.896, 11.378, 7.811], [5.689, 7.586, 7.811], [-3.91, 5.735, 10.681], [-3.732, 9.527, 10.666], [-0.029, 1.968, 10.677], [-0.034, 5.622, 10.677], [0.119, 9.406, 10.691], [0.12, 13.332, 10.682], [3.864, 5.644, 10.665], [3.682, 9.423, 10.69], [3.634, 11.371, 11.779], [-3.765, 7.698, 11.852], [-0.013, 15.319, 11.859], [-0.087, 3.8, 11.934], [-0.023, 7.432, 11.875], [0.144, 11.366, 11.757], [-3.658, 11.381, 11.888], [3.838, 7.464, 11.863], [-2.026, 5.66, 11.787], [-1.767, 9.476, 11.799], [-5.663, 9.59, 11.847], [1.926, 5.59, 11.833], [1.895, 9.295, 11.979], [1.89, 13.442, 11.964], [-1.752, 13.271, 11.806], [5.573, 9.511, 11.786], [-2.03, 3.794, 12.935], [-1.898, 7.562, 12.954], [-5.679, 7.755, 13.043], [1.934, 3.801, 13.055], [1.913, 7.405, 13.05], [1.894, 11.374, 13.12], [-1.756, 11.373, 12.908], [5.706, 7.604, 12.956], [1.898, 8.46, 15.614], [1.855, 11.401, 15.758], [-0.684, 12.885, 15.394], [-3.169, 14.536, 15.478], [4.487, 12.881, 15.393], [1.907, 14.356, 15.615], [-0.53, 15.845, 15.477], [4.482, 9.922, 15.398], [7.059, 14.548, 15.475], [4.424, 15.86, 15.474], [1.919, 17.408, 15.481], [7.106, 11.397, 15.446], [6.913, 17.522, 15.394], [4.384, 18.982, 15.475], [1.914, 20.567, 15.475], [3.719, 8.455, 17.705], [3.781, 11.416, 17.707], [1.068, 12.993, 17.804], [-1.362, 14.444, 17.678], [6.26, 12.933, 17.618], [3.724, 14.371, 17.703], [1.191, 15.996, 17.749], [-1.331, 17.48, 17.622], [8.78, 14.412, 17.748], [6.228, 15.969, 17.672], [3.705, 17.451, 17.684], [1.231, 18.996, 17.7], [1.07, 9.827, 17.807], [-1.338, 11.413, 17.671], [3.705, 20.54, 17.68], [1.951, 8.374, 20.079], [1.951, 11.408, 20.079], [-0.577, 12.925, 20.079], [-3.106, 14.442, 20.079], [4.48, 12.925, 20.079], [1.951, 14.442, 20.079], [-0.577, 15.96, 20.079], [4.48, 9.891, 20.079], [7.009, 14.442, 20.079], [4.48, 15.96, 20.079], [1.951, 17.477, 20.079], [7.009, 11.408, 20.079], [7.009, 17.477, 20.079], [4.48, 18.994, 20.079], [1.951, 20.511, 20.079], [3.637, 8.374, 22.392], [3.637, 11.408, 22.392], [1.109, 12.925, 22.392], [-1.42, 14.442, 22.392], [6.166, 12.925, 22.392], [3.637, 14.442, 22.392], [1.109, 15.96, 22.392], [-1.42, 17.477, 22.392], [8.694, 14.442, 22.392], [6.166, 15.96, 22.392], [3.637, 17.477, 22.392], [1.109, 18.994, 22.392], [1.109, 9.891, 22.392], [-1.42, 11.408, 22.392], [3.637, 20.511, 22.392]]}, "structure_relaxed_by_DFT": {"cell_angstrom": [[7.586, 7.586, 0.0], [-7.586, 7.586, 0.0], [0.0, 0.0, 27.892]], "elements": ["Sn", "Sn", "Sn", "Sn", "Sn", "Sn", "Sn", "Sn", "O", "O", "O", "O", "O", "O", "O", "O", "O", "O", "O", "O", "O", "O", "O", "O", "Sn", "Sn", "Sn", "Sn", "Sn", "Sn", "Sn", "Sn", "Sn", "Sn", "Sn", "Sn", "Sn", "Sn", "Sn", "Sn", "O", "O", "O", "O", "O", "O", "O", "O", "O", "O", "O", "O", "O", "O", "O", "O", "Sn", "Sn", "Sn", "Sn", "Sn", "Sn", "Sn", "Sn", "Ti", "Ti", "Ti", "Ti", "Ti", "Ti", "Ti", "Ti", "Ti", "Ti", "Ti", "Ti", "Ti", "Ti", "Ti", "Ti", "Ti", "Ti", "Ti", "Ti", "Ti", "Ti", "Ti", "Ti", "Ti", "Ti", "Ti", "Ti", "Ti", "Ti", "Ti", "Ti", "Ti", "Ti", "Ti", "Ti", "Ti", "Ti", "Ti", "Ti", "Ti", "Ti", "Ti", "Ti", "Ti", "Ti", "Ti", "Ti", "Ti", "Ti", "Ti", "Ti", "Ti", "Ti", "Ti", "Ti", "Ti", "Ti", "Ti", "Ti"], "positions_angstrom": [[-3.793, 5.689, 5.5], [-3.793, 9.482, 5.5], [-0.0, 1.896, 5.5], [-0.0, 5.689, 5.5], [-0.0, 9.482, 5.5], [-0.0, 13.274, 5.5], [3.793, 5.689, 5.5], [3.793, 9.482, 5.5], [3.793, 11.378, 6.658], [-3.793, 7.585, 6.658], [-0.0, 15.171, 6.658], [-0.0, 3.792, 6.658], [-0.0, 7.585, 6.658], [-0.0, 11.378, 6.658], [-3.793, 11.378, 6.658], [3.793, 7.585, 6.658], [-1.896, 5.689, 6.658], [-1.896, 9.482, 6.658], [-5.689, 9.482, 6.658], [1.896, 5.689, 6.658], [1.896, 9.482, 6.658], [1.896, 13.275, 6.658], [-1.896, 13.275, 6.658], [5.689, 9.482, 6.658], [-1.896, 3.793, 7.811], [-1.896, 7.586, 7.811], [-5.689, 7.586, 7.811], [1.896, 3.793, 7.811], [1.896, 7.586, 7.811], [1.896, 11.378, 7.811], [-1.896, 11.378, 7.811], [5.689, 7.586, 7.811], [-3.911, 5.748, 10.392], [-3.742, 9.552, 10.35], [-0.089, 1.942, 10.329], [-0.085, 5.659, 10.329], [0.114, 9.477, 10.386], [0.11, 13.294, 10.387], [3.843, 5.633, 10.351], [3.674, 9.439, 10.391], [3.559, 11.39, 11.526], [-3.665, 7.725, 11.488], [-0.15, 15.285, 11.483], [-0.057, 3.801, 11.537], [-0.147, 7.486, 11.482], [0.245, 11.386, 11.531], [-3.786, 11.384, 11.593], [3.927, 7.461, 11.486], [-2.027, 5.598, 11.474], [-1.778, 9.615, 11.473], [-5.716, 9.53, 11.49], [1.872, 5.657, 11.499], [1.893, 9.167, 11.575], [1.89, 13.595, 11.596], [-1.779, 13.152, 11.47], [5.558, 9.593, 11.479], [-2.002, 3.802, 12.59], [-1.905, 7.634, 12.635], [-5.746, 7.795, 12.736], [1.85, 3.799, 12.684], [1.839, 7.401, 12.732], [1.907, 11.418, 12.93], [-1.818, 11.385, 12.644], [5.681, 7.553, 12.636], [1.941, 8.423, 15.274], [1.944, 11.39, 15.526], [-0.596, 12.888, 15.096], [-3.114, 14.54, 15.183], [4.475, 12.865, 15.07], [1.941, 14.348, 15.276], [-0.521, 15.886, 15.114], [4.468, 9.918, 15.072], [7.065, 14.482, 15.118], [4.47, 15.831, 15.177], [1.971, 17.434, 15.15], [7.066, 11.39, 15.173], [6.979, 17.472, 15.084], [4.451, 18.972, 15.229], [1.972, 20.513, 15.154], [3.732, 8.484, 17.361], [3.872, 11.398, 17.4], [1.084, 12.997, 17.468], [-1.321, 14.42, 17.336], [6.257, 12.964, 17.292], [3.733, 14.309, 17.359], [1.205, 15.997, 17.384], [-1.33, 17.41, 17.29], [8.791, 14.376, 17.386], [6.264, 15.955, 17.336], [3.717, 17.393, 17.342], [1.287, 18.98, 17.358], [1.082, 9.793, 17.464], [-1.281, 11.394, 17.34], [3.718, 20.568, 17.342], [1.947, 8.364, 19.721], [1.947, 11.398, 19.721], [-0.582, 12.915, 19.721], [-3.11, 14.432, 19.721], [4.475, 12.915, 19.721], [1.947, 14.432, 19.721], [-0.582, 15.95, 19.721], [4.475, 9.881, 19.721], [7.004, 14.432, 19.721], [4.475, 15.95, 19.721], [1.947, 17.467, 19.721], [7.004, 11.398, 19.721], [7.004, 17.467, 19.721], [4.475, 18.984, 19.721], [1.947, 20.501, 19.721], [3.633, 8.364, 22.034], [3.633, 11.398, 22.034], [1.104, 12.915, 22.034], [-1.425, 14.432, 22.034], [6.161, 12.915, 22.034], [3.633, 14.432, 22.034], [1.104, 15.95, 22.034], [-1.425, 17.467, 22.034], [8.69, 14.432, 22.034], [6.161, 15.95, 22.034], [3.633, 17.467, 22.034], [1.104, 18.984, 22.034], [1.104, 9.881, 22.034], [-1.425, 11.398, 22.034], [3.633, 20.501, 22.034]]}, "notes_on_the_results": {"known_limit": "The size of a negative barrier is unsure. Such a value says only that this method finds no barrier, with r²SCAN+rVV10's Fermi level above even HSE06's bulk conduction edge. Electrons can then enter the ceramic and bend its bands over 1 to 3 nm, so the value depends on the depth at which it's read, which here is the middle of a thin slab. On TiO₂ and titanates, and less so on NaTaO₃ and WO₃, a negative value may come more from the line-up than from bending, as it depends on which atoms place the edge. Which atoms place the edge correctly wasn't established.", "warnings": ["The ceramic's top, from which the height is taken, is at its highest Sn, and 0.34 Å above the bare face's. Of the atoms in its outer 1 Å, 3 of 8 Sn have risen by 0.14 to 0.34 Å and 2 of 2 O have risen by 0.16 Å. The rest have kept their heights within 0.1 Å.", "With so narrow a gap in HSE06, the slab probably has next to none in r²SCAN, so the barrier means little.", "The ceramic itself would cleave for less than the work of adhesion, at 0.51 J/m².", "By PET-MAD's energies of known phases, these two would react, by 0.95 eV an atom. This is their contact before any new phase has grown."]}, "run_times": ["search of a film's placings with PET-MAD (124 atoms): 57 s on 16 vCPUs (AMD EPYC).", "r²SCAN+rVV10 relaxation of a slab, 5 runs (60 to 124 atoms): 88 to 875 s each on 16 vCPUs (Intel Xeon).", "r²SCAN+rVV10 levels of a slab (124 atoms): 276 s on 16 vCPUs (Intel Xeon)."]}